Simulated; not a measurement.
{"formula": "Pb5Bi2Se2S6", "space_group": "P-3m1", "property": "Bader charges", "method": {"name": "r²SCAN+rVV10, with Bader's analysis of the density", "program": "our DFT code", "known_error": "In our tests on over 100 crystals, our DFT code's and VASP's mean charges of an element differed by 0.01 e in the median, and by about 0.3 e at most, in perchlorates, where our DFT code's match a calculation with all the electrons."}, "notes": ["A Bader charge is not an oxidation state: in a salt it's usually smaller, and in an alloy it also counts how the atoms share the space.", "Our own script averages the atoms' charges, and gives any maximum of the density on a bond between two like atoms of a non-metal or metalloid to those atoms.", "The values leave out spin–orbit coupling.", "The remaining notes are on the crystal's structure and ground state.", "The ground state's two gaps alone don't show whether spin–orbit coupling has inverted the bands.", "Without spin–orbit coupling, the gap in r²SCAN+rVV10 of a compound of Pb, Bi or Po can be far wider than the real one, as it is in PbTe and Bi₂Te₃.", "With spin–orbit coupling a gap in r²SCAN+rVV10 is usually too narrow, unless the bands are inverted, so it needn't be nearer the real one than the gap without."], "structure": {"cell": {"a": 4.162, "c": 26.801}, "sites": [["Pb", "1a", 0, 0, 0], ["Pb", "2d", "1/3", "2/3", 0.1294], ["Pb", "2d", "1/3", "2/3", 0.741], ["Bi", "2c", 0, 0, 0.3906], ["Se", "2d", "1/3", "2/3", 0.5521], ["S", "2c", 0, 0, 0.194], ["S", "2d", "1/3", "2/3", 0.3233], ["S", "2d", "1/3", "2/3", 0.9353]], "relaxed_in": "r²SCAN+rVV10", "starting_structure": "a guess, made by putting other elements into another crystal's structure, and relaxing or resizing it with learned potentials"}, "values": {"mean_charges_e": {"Pb": 1.05, "Bi": 1.17, "Se": -0.67, "S": -1.05}, "mean_basin_volumes_Å3": {"Pb": 24.2, "Bi": 23.9, "Se": 33.6, "S": 27.7}}, "ground_state": {"method": "r²SCAN+rVV10", "program": "our DFT code", "energy_above_hull_meV_per_atom": 4, "magnetic_order": "none"}, "run_times": {"this_property": ["Our DFT code, r²SCAN+rVV10 single point with Bader charges (15 atoms, 144 k-points): 13 s on 16 vCPUs (Intel Xeon)."]}}